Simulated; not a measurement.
{"formula": "K2NaI3", "space_group": "Immm", "property": "orbital make-up of the electronic states", "method": {"name": "r²SCAN+rVV10, with Löwdin's projections of the states", "program": "our DFT code", "known_error": "In our tests on 61 crystals, our DFT code and VASP agreed within 0.05 eV on a centre and 1 point on a share nine times in ten, but another choice of orbitals often changes a share by 10 to 60% of itself, and typically moves a centre by 0.1 eV, or by 0.3 for an early metal's d and 0.7 for a metal's p."}, "notes": ["Our DFT code projects the states on free atoms' orbitals, made orthogonal by Löwdin's method, and our own script averages over energy, so counts and shares are approximate.", "A shell's centre is the mean energy of the middle 80% of its filled states, over all its element's atoms, and its marks are the means around their 10% and 90% points. Its count includes its share of the bonds, so a formally empty shell has one too.", "Energies are from the valence-band top, and states are counted down to −17 eV. A shell may have gaps between its marks, so its centre is a mean and needn't be a level. Weight in a distant band can pull a mark far out, and the centre too.", "The shares of the highest filled and the lowest empty state are means over any states that are degenerate with them. Those within 0.3 eV can differ, since a flatter band nearby can outweigh that state.", "These states are calculated without spin–orbit coupling, which would split I 5p.", "The remaining notes are on the crystal's structure and ground state.", "The gap of a halide in r²SCAN+rVV10 is typically 25 to 35% too narrow, by our tests.", "With spin–orbit coupling a gap in r²SCAN+rVV10 is usually too narrow, so it needn't be nearer the real one than the gap without."], "caution": "Some of these results are doubtful; see the notes after them.", "values": {"filled_shells": {"K 3p": {"electrons_per_atom": 6.0, "centre_eV": -12.34, "lower_mark_eV": -12.4, "upper_mark_eV": -12.2}, "I 5p": {"electrons_per_atom": 5.7, "centre_eV": -0.74, "lower_mark_eV": -1.4, "upper_mark_eV": -0.3}}, "shares_within_0.3_eV_of_the_valence_band_top_percent": {"I 5p": 99, "the rest": 1}, "shares_within_0.3_eV_of_the_conduction_band_bottom_percent": {"I 5p": 3, "the rest": 97}, "shares_of_the_highest_filled_state_percent": {"I 5p": 99, "the rest": 1}, "shares_of_the_lowest_empty_state_percent": {"the rest": 100}}, "structure": {"cell": {"a": 4.772, "b": 6.858, "c": 14.501}, "sites": [["K", "4i", 0, 0, 0.3295], ["Na", "2a", 0, 0, 0], ["I", "2d", 0.5, 0, 0.5], ["I", "4j", 0.5, 0, 0.1524]], "relaxed_in": "r²SCAN+rVV10", "starting_structure": "a calculated one from the Alexandria database"}, "ground_state": {"method": "r²SCAN+rVV10", "program": "our DFT code", "energy_above_hull_meV_per_atom": 14, "magnetic_order": "none"}, "notes_on_the_results": {"notes": ["The highest energy at which K 3p holds most of the states is −12.28 eV, and the next band begins 1.15 eV above that.", "The rest of the states lies in shells that aren't named, such as most elements' outer s, or in no orbital, as between the atoms. At the conduction-band bottom it is so large that the named shells are a poor description. Most metals' empty p shells aren't projected on, so their neighbours' counts and shares take in part of that weight."]}, "run_times": {"this_property": ["Our DFT code, r²SCAN+rVV10 single point with density of states (6 atoms, 6×6×6 k-mesh, 12×12×12 k-mesh for the density of states): 20 s on 16 vCPUs (Intel Xeon)."]}}